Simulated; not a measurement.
{"fragment": "OH", "formula": "HO", "face": "HfN(100)", "about": "Part of a network of reactions for the thermal atomic layer deposition of HfN on itself. The slab was cut from the crystal at rev-vdW-DF2's lattice (a = 4.529 Å), and is 6.9 Å thick, with its lowest 50% of atoms held and Hf and N outermost. In rev-vdW-DF2 it had the lowest surface energy of 6 endings with the film's own formula, of 6 low-index faces that aren't polar, each in its smallest cell. In rev-vdW-DF2's tests of this slab with Cl, CO and an adatom, a finer k-mesh than the energies' moved an energy of adsorption by up to 0.02 eV (1.1%), a wider cell (where the site was the same) by 0.01 eV (0.6%), and more held layers by 0.07 eV (3.0%), where the percentages are of those energies' mean size. Its low work function can bring the program's warning of density in the vacuum, but 7.5 Å more vacuum moved the energies of NH₃, NH₂ and Br by at most 0.001 eV (0.1% of their binding). Vibrations are taken on a rigid slab, so by the reduced mass the stretch of a bond to one of its N, other than H's, can be a quarter or more too low.", "method": "Plane-wave PAW DFT. rev-vdW-DF2 made the structures and vibrations, from starts that learned potentials proposed, and r²SCAN+rVV10, optB88-vdW and RPBE are single points on those structures. optB88-vdW is close kin to rev-vdW-DF2, so their agreement shows little, and RPBE has no dispersion, so it binds large fragments too weakly. A star marks what is adsorbed. Each fragment is alone in its cell on a clean face, where a film that grows is crowded and rough. Energies are electronic, with no zero-point energy unless they say so. The slab is Hf40N40, with its lowest 40 atoms held, in a cell of 1.03 nm² by 22.5 Å, with a dipole correction. Its k-mesh is 2×2 shifted for structures and 3×3 for energies, which are extrapolated from a Gaussian smearing of 0.2 eV. Each energy had a search for lower electronic states. rev-vdW-DF2's also tested for a magnet, and the other methods have spin only where it found one. Free molecules and solids were relaxed in rev-vdW-DF2 too, in cells and meshes of their own, and each method has one cutoff for them and the slab. Atoms count as bonded within 1.22 times the sum of their covalent radii plus 0.1 Å, and hollows of different stacking aren't told apart. Wavenumbers are with the slab held still, so by the reduced mass the stretch of a bond to one of its atoms is too low, by up to about half where that atom is much the lighter.", "search": "The learned potential PET-MAD relaxed 32 starts, which were made by docking it at random sites. It then tried 16 changes to the lowest. Another learned potential relaxed 48 more starts. DFT relaxed 2 of the proposed structures.", "known_errors": ["Against 9 binding energies of H, O and small molecules on Ru, Rh and Ir, derived from measurements, the mean absolute error was 0.33 eV (29% of the mean size) in rev-vdW-DF2, 0.49 (43%) in r²SCAN+rVV10, 0.33 (29%) in optB88-vdW and 0.29 (25%) in RPBE. In rev-vdW-DF2, all of them were too strong. RPBE's error is mostly that of NH₃ and two alkanes, which it binds too weakly or not at all. In rev-vdW-DF2, 7 differences between them of over 0.2 eV (0.61 on average) were 25% off, and 100% had the right sign. So rev-vdW-DF2 missed our pass mark (0.2 eV and 25%, with differences under 50% off and 85% right in sign). Trends between faces are barely tested. No measured case had a halogen, a precursor or a large ligand, or was on Mo or a compound.", "A random 75 early fragments were searched again, about three times as hard and from another seed. In rev-vdW-DF2 that found a state over 0.1 eV lower (3% of a mean formation energy) in 6 of them, by at most 0.8 eV. The larger ones among them had had about 50 to 65 starts on PET-MAD, where later ones have 112."], "formation_energy_eV": {"reaction": "H2O(g) → OH* + 0.5 H2(g)", "rev-vdW-DF2": -1.73, "r²SCAN+rVV10": -1.98, "optB88-vdW": -1.88, "RPBE": -1.5, "range": "0.48 eV, 27% of their mean size (0.25 eV without RPBE)", "signs": "agree"}, "in_rev-vdW-DF2": {"bonded": "O to 1 Hf", "bonds_to_the_slab_Å": {"O1–Hf(s)": [1.98]}, "own_bonds_Å": {"O1–H2": 0.96}, "bader_charge_e": -0.68, "bader_charges_e": {"O1": -1.23, "H2": 0.55}, "work_function_eV": {"clean": 2.87, "with_it": 2.94}, "d_band_centre_of_the_bonded_atoms_when_clean_eV": 1.44, "largest_move_of_a_slab_atom_Å": 0.32, "wavenumbers_cm-1": "112 127 141 283 558 3796", "poses_and_their_eV_above_it_on_the_structures_mesh": [["O to 1 Hf", 0.0], ["O to 2 Hf", 0.34]], "structure_Å": "O1 0.00 0.00 2.16; H2 -0.55 0.27 2.90; Hf(s) -0.04 0.02 0.18"}, "run_times": ["a search for a fragment's poses with the learned potential PET-MAD (82 atoms): 94 s on 16 vCPUs (AMD EPYC).", "relaxations with a learned potential, and not DFT (82 atoms): 6 s on one shared H100.", "rev-vdW-DF2 relaxation of a slab, 3 runs (80 to 82 atoms): 41 to 152 s each on 16 vCPUs (AMD EPYC, Intel Xeon).", "rev-vdW-DF2 single point on a slab, with a search for lower electronic states, 3 runs (80 to 82 atoms): 29 to 457 s each on 16 vCPUs (AMD EPYC, Intel Xeon).", "r²SCAN+rVV10 single point on a slab, with a search for lower electronic states, 2 runs (80 to 82 atoms): 399 to 571 s each on 16 vCPUs (Intel Xeon).", "optB88-vdW single point on a slab, with a search for lower electronic states, 2 runs (80 to 82 atoms): 70 to 164 s each on 16 vCPUs (Intel Xeon).", "RPBE single point on a slab, with a search for lower electronic states, 2 runs (80 to 82 atoms): 51 to 182 s each on 16 vCPUs (AMD EPYC, Intel Xeon).", "rev-vdW-DF2 force constants of an adsorbate by finite differences in the DFT code (82 atoms): 291 s on 16 vCPUs (AMD EPYC)."]}